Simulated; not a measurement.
{"material": "amorphous Hf₈₂La₁₈ oxide", "nominal_atomic_percent": {"Hf": 28.18, "La": 6.19, "O": 65.64}, "how_its_cells_were_made": "The learned potential PET-MAD-S 1.6 cooled 6 melts of about 99 atoms (starting temperature 4400 to 4500 K) at 96 to 98 K/ps, with its pressure corrected to DFT's, to 45% of their starting temperature, and then to 300 K in a few ps. VASP, in r²SCAN+rVV10 without spin, then relaxed each glass's atoms and volume at 0 K. Springs kept the hot anions from pairing. So fast a quench leaves more disorder than a real glass has, and the composition may really crystallise or unmix.", "cell": "Number 5 of 6. One cell's values scatter about the glass's.", "atoms_in_the_cell": {"Hf": 28, "La": 6, "O": 65}, "structure": {"method": "A learned potential's quench, last relaxed in r²SCAN+rVV10 by our DFT code.", "cubic_cell_side_angstrom": 11.207, "positions_angstrom": {"Hf": [[4.39, 4.79, 8.95], [0.78, 6.85, 8.28], [0.61, 9.71, 10.69], [7.55, 6.76, 3.34], [8.65, 9.19, 0.72], [10.09, 3.99, 10.07], [5.74, 6.8, 11.17], [3.41, 7.79, 6.71], [8.53, 0.26, 6.02], [0.98, 9.76, 5.54], [7.28, 2.88, 3.82], [10.61, 3.45, 5.31], [2.07, 4.59, 3.46], [10.14, 6.58, 5.23], [3.64, 10.57, 3.69], [7.11, 10.21, 3.37], [9.97, 4.38, 1.92], [9.57, 9.18, 8.22], [7.18, 2.03, 8.66], [6.2, 0.95, 0.93], [9.7, 0.86, 10.38], [4.94, 4.63, 5.22], [5.27, 1.1, 6.16], [4.38, 7.14, 3.26], [4.5, 3.75, 1.42], [11.04, 1.14, 7.63], [2.28, 2.15, 5.8], [3.55, 9.74, 0.54]], "La": [[6.3, 9.6, 9.32], [0.51, 7.51, 2.3], [6.65, 8.57, 6.14], [7.76, 5.61, 7.76], [3.67, 1.48, 9.45], [1.11, 1.27, 2.14]], "O": [[9.25, 5.17, 0.3], [1.01, 2.73, 4.09], [8.48, 3.71, 8.98], [0.66, 2.92, 6.86], [8.24, 8.54, 2.56], [5.2, 10.84, 10.98], [5.66, 0.57, 8.23], [1.86, 8.6, 0.63], [2.99, 4.06, 5.28], [4.23, 4.93, 3.17], [7.28, 8.08, 11.1], [7.19, 1.8, 6.58], [2.42, 6.62, 3.26], [1.56, 8.45, 7.08], [10.48, 8.55, 0.69], [5.44, 4.99, 7.08], [9.43, 4.78, 6.16], [8.05, 7.86, 8.24], [10.03, 1.56, 5.8], [0.4, 5.24, 4.74], [2.83, 6.32, 8.04], [4.54, 8.24, 10.74], [6.12, 8.27, 3.85], [11.02, 10.86, 9.12], [9.04, 1.07, 8.26], [3.03, 9.16, 5.13], [9.48, 6.14, 3.1], [7.84, 10.9, 1.5], [7.62, 1.34, 10.56], [6.06, 6.1, 9.37], [4.67, 2.13, 0.32], [11.2, 8.28, 9.37], [4.48, 6.75, 5.27], [2.97, 0.04, 1.84], [0.59, 5.01, 2.0], [1.47, 0.37, 6.61], [8.29, 9.81, 4.92], [11.17, 5.31, 9.16], [10.39, 7.26, 7.11], [9.28, 3.34, 3.59], [3.93, 8.87, 2.41], [6.79, 4.91, 4.18], [3.59, 1.07, 4.71], [7.7, 0.94, 4.12], [2.38, 10.7, 10.37], [5.57, 2.73, 4.92], [4.47, 5.1, 11.18], [7.81, 10.19, 7.45], [4.8, 8.71, 7.65], [5.96, 6.47, 1.99], [2.96, 3.58, 9.39], [10.87, 11.18, 0.58], [10.96, 2.21, 9.45], [10.2, 2.73, 0.66], [1.42, 10.76, 3.85], [6.42, 2.84, 2.05], [3.76, 2.05, 7.1], [2.68, 3.23, 1.99], [11.19, 8.22, 4.56], [5.46, 11.18, 2.57], [5.65, 3.22, 9.05], [10.36, 10.3, 6.64], [8.82, 10.06, 10.03], [5.57, 10.58, 5.14], [8.13, 6.97, 5.28]]}}, "density": {"method": "The volume that VASP's r²SCAN+rVV10 gave after the learned potential's quench.", "known_error": "It was 4% from the measured density (root mean square) in 45 oxide glasses and dense films.", "g_per_cm3": 8.11}, "thermal_conductivity": {"method": "Calculated by the harmonic theory of Allen and Feldman, in r²SCAN+rVV10 without spin, by our plane-wave PAW DFT code. That relaxed the cell's atoms again at its volume, to 0.003 eV/Å, and found its force constants by perturbation theory, at 500 eV and Γ. They were interpolated to 4×4×4 wavevectors, with the long-ranged forces of the Born charges. A mode's diffusivity sums its couplings to the others by the heat flux, and we gave that sum's delta function a Gaussian's standard deviation of 1 meV, which is four spacings of the lower half of the modes. The modes have Bose–Einstein statistics, and the structure is frozen at every temperature. Anharmonicity, the long free paths of sound waves, any electrons' heat and a film's interfaces are left out.", "known_error": "It usually reads low, and it failed its check on films. For about 55 bulk oxide glasses at room temperature, it gave a median 0.8 of the measured value, and 0.65 to 1.1 for eight in ten. About a quarter of those were measured as diffusivities, which we multiplied by our own heat capacities. For 19 oxide and nitride films the median was 0.8 too, but that range was 0.5 to 1.6, and it predicted the changes between one laboratory's films no better than assuming none. In–Zn and In–Ga–Zn oxides read 0.45 to 0.75, and no oxide of Hf or Zr could be checked. Other temperatures are nearly unchecked, and the cold values can be much lower still, as Si₃N₄'s was at 100 K.", "at_300_k_w_per_m_k": 0.708, "along_x_y_and_z_at_300_k_w_per_m_k": [0.697, 0.711, 0.716], "by_temperature_w_per_m_k": {"100 K": 0.369, "150 K": 0.496, "200 K": 0.591, "250 K": 0.659, "300 K": 0.708, "400 K": 0.768, "500 K": 0.801, "600 K": 0.821}}, "dielectric_response": {"method": "Perturbation theory in r²SCAN+rVV10 by our DFT code, on a shifted 2×2×2 mesh, with the ions' part from the harmonic modes at Γ. One soft mode can dominate that part in a cell.", "known_error": "These weren't themselves checked against measurements. In 356 oxide cells both constants were a median 2% above those of a method in VASP, whose static constant erred by about 25% against measured oxides. That one was 1.6 to 1.8 times too high for five of nine films with much La or Zr, and only 0.4 to 0.6 of the four highest measured constants, those of Nb₂O₅, SrTa₂O₆, LaLuO₃ and a bismuth borate.", "electronic_dielectric_constant": 4.01, "static_dielectric_constant": 16.6, "mean_born_charges_e": {"Hf": 4.81, "La": 4.23, "O": -2.46}}, "run_times": ["r²SCAN+rVV10 relaxation, perturbation theory with a field and Allen–Feldman sums in our DFT code (99 atoms): 894 s on 16 vCPUs (AMD EPYC)."]}